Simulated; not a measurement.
{"formula": "Gd2HfO5", "space_group": "Cmcm", "property": "band gap and magnetic moments under pressure", "method": {"name": "r²SCAN, from cells of slightly less and more volume with the shape and atoms relaxed, at 0 K", "program": "dft", "known_error": "In our tests of r²SCAN on nine mostly stiff crystals without moments, the gap's dE/d ln V was on average 1.0 eV from the measured one and its dE/dP 7 meV per GPa, though a soft crystal's error per GPa can be many times that, and those tests say nothing of a magnet's slopes."}, "notes": ["The slopes leave out spin–orbit coupling, which can change them.", "The remaining notes are on the crystal's structure and ground state.", "The gap in r²SCAN is typically 20 to 30% too narrow, by our tests.", "r²SCAN can choose the wrong magnetic order, or give one to a crystal that really has none."], "caution": "Some of these results are doubtful; see the notes after them.", "structure": {"cell": {"a": 4.117, "b": 11.4, "c": 10.922}, "sites": [["Gd", "8f", 0, 0.1392, 0.0676], ["Hf", "4c", 0, 0.8252, 0.25], ["O", "4c", 0, 0.2706, 0.25], ["O", "8f", 0, 0.0491, 0.6195], ["O", "8f", 0, 0.288, 0.5901]], "relaxed_in": "r²SCAN", "starting_structure": "a calculated one from the Materials Project"}, "values": {"gap_slope_with_pressure_meV_per_GPa": 5.0, "gap_slope_with_log_volume_eV": -0.74, "least_direct_gap_slope_with_log_volume_eV": -1.2, "log_moment_slope_with_log_volume": 0.02, "hydrostatic_bulk_modulus_GPa": 148}, "ground_state": {"method": "r²SCAN", "program": "dft", "energy_above_hull_meV_per_atom": 55, "band_gap_eV": 4.25, "band_gap_with_spin_orbit_eV": 4.23, "magnetic_order": "antiferromagnetic"}, "notes_on_the_results": {"notes": ["With 2% less and more volume (steps of 0.02 in ln V), and the shape and atoms relaxed, in the same magnetic order, the pressure changes by +3.08 and −2.84 GPa, which is a bulk modulus of 148 GPa. Each 1% of volume changes a by 0.38%, b by 0.26% and c by 0.36%.", "The r²SCAN gap changes by +12 meV when squeezed and by −18 meV when stretched, so dE/d ln V is −0.74 eV and dE/dP is 5.0 meV per GPa.", "The least direct gap changes by +21 meV when squeezed and by −27 meV when stretched, so its dE/d ln V is −1.20 eV and its dE/dP is 8.1 meV per GPa.", "The integral of the spin density's size, which is 1.77 μB per atom, changes by −0.04% when squeezed and by +0.04% when stretched, so d ln m/d ln V is 0.02.", "A slope of under 1 eV in the volume is within the method's error, so even its sign is unsure.", "The remaining notes are on the crystal's structure and ground state.", "Another structure of this formula, one from the Materials Project in space group Pnma, lies 6 meV per atom below the crystal."]}, "run_times": {"this_property": ["r²SCAN relaxation in a fixed cell, 6 runs (16 atoms, 180 k-points, spin-polarised): from 47 s (3 steps) to 1.7 min (5 steps) on 16 vCPUs (AMD EPYC), summing to 7.6 min.", "r²SCAN single point with band energies, 3 runs (16 atoms, 180 k-points, bands at 32 k-points, spin-polarised): 28 to 35 s each on 16 vCPUs (AMD EPYC), summing to 91 s.", "Together these used 2.4 vCPU-hours."]}}